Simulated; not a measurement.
{"series": "Cu–Cu pairs in conductors", "what_changes": "the host", "about": "These values are gathered from the members' own records, and the series may have further members that aren't given here. A pair of members is compared in the methods that have both. The methods disagree on it if two put it in opposite orders, each by more than any stated margin, and it's otherwise too close to tell if one is within that margin. Signs are counted likewise. A percentage is null where the mean size is within the margin. Agreement between methods doesn't show that they're right.", "quantities": [{"quantity": "the greatest binding energy among the forms calculated, positive where the two attract, in eV", "methods_and_checks": [{"for": ["Al, with Cu (in place of Al)"], "about": "Plane-wave PAW DFT in VASP 6.6.1, at 0 K and with no zero-point energy, in one periodic supercell of the ideal crystal. The learned potential PET-MAD proposed starts, and r²SCAN relaxed them. PBEsol and RPBE are single points on those structures, scaled to each one's own volume, and might themselves prefer others. r²SCAN is corrected to a denser k-mesh, on which the other two ran self-consistently. All three share r²SCAN's correction for elastic images. Against five measured pairs of substitutional metals in Cu and Ag, r²SCAN's mean error is 0.03 eV (29%), and it missed our mark on their differences, so close members may be out of order. It binds six measured pairs with interstitial guests in Nb and Ta 8 to 80% too weakly, which met our mark for two interstitials, and missed it for an interstitial with a substitutional guest. Compounds haven't been checked. In three tests in Al and Cu, a larger cell moved r²SCAN's values by 0.001 to 0.08 eV (2 to 60%)."}, {"for": ["Mo, with Cu (in place of Mo)", "Ru, with Cu (in place of Ru)", "RuAl, with Cu (in place of Ru)"], "about": "Plane-wave PAW DFT in VASP 6.6.1, at 0 K and with no zero-point energy, in one periodic supercell of the ideal crystal. The learned potential PET-MAD proposed starts, and r²SCAN relaxed them. PBEsol and RPBE are single points on those structures, scaled to each one's own volume, and might themselves prefer others. All three share r²SCAN's corrections for a denser k-mesh and for elastic images. Against five measured pairs of substitutional metals in Cu and Ag, r²SCAN's mean error is 0.03 eV (29%), and it missed our mark on their differences, so close members may be out of order. It binds six measured pairs with interstitial guests in Nb and Ta 8 to 80% too weakly, which met our mark for two interstitials, and missed it for an interstitial with a substitutional guest. Compounds haven't been checked. In three tests in Al and Cu, a larger cell moved r²SCAN's values by 0.001 to 0.08 eV (2 to 60%)."}], "members": [{"member": "Al, with Cu (in place of Al)", "note": "r²SCAN's are 2.89 Å apart. Its own record lists doubts.", "r²SCAN": 0.049, "PBEsol": 0.048, "RPBE": 0.044}, {"member": "Mo, with Cu (in place of Mo)", "note": "r²SCAN's are 2.66 Å apart.", "r²SCAN": 0.235, "PBEsol": 0.213, "RPBE": 0.191}, {"member": "Ru, with Cu (in place of Ru)", "note": "r²SCAN's are 2.63 Å apart.", "r²SCAN": 0.226, "PBEsol": 0.231, "RPBE": 0.217}, {"member": "RuAl, with Cu (in place of Ru)", "note": "r²SCAN's are 3.08 Å apart.", "r²SCAN": -0.011, "PBEsol": 0.017, "RPBE": 0.019}], "agreement": {"margin": 0.02, "all methods": {"on_each_member's_sign": {"agree": 3, "disagree": 0, "too_close_to_tell": 1}, "on_each_pair's_order": {"agree": 5, "disagree": 0, "too_close_to_tell": 1}}, "PBEsol against r²SCAN": {"on_each_member's_sign": {"agree": 3, "disagree": 0, "too_close_to_tell": 1}, "on_each_pair's_order": {"agree": 5, "disagree": 0, "too_close_to_tell": 1}, "mean_difference": 0.0025, "mean_absolute_difference_as_percent_of_the_mean_size": 10.7, "mean_absolute_difference_in_changes_between_members_as_percent_of_their_mean_size": 17.0}, "RPBE against r²SCAN": {"on_each_member's_sign": {"agree": 3, "disagree": 0, "too_close_to_tell": 1}, "on_each_pair's_order": {"agree": 5, "disagree": 0, "too_close_to_tell": 1}, "mean_difference": -0.007, "mean_absolute_difference_as_percent_of_the_mean_size": 16.9, "mean_absolute_difference_in_changes_between_members_as_percent_of_their_mean_size": 24.7}}}, {"quantity": "the binding energy of the closest form calculated (r²SCAN's lowest of any within 0.15 Å of the least distance), positive where the two attract, in eV", "methods_and_checks": [{"for": ["Al, with Cu (in place of Al)"], "about": "Plane-wave PAW DFT in VASP 6.6.1, at 0 K and with no zero-point energy, in one periodic supercell of the ideal crystal. The learned potential PET-MAD proposed starts, and r²SCAN relaxed them. PBEsol and RPBE are single points on those structures, scaled to each one's own volume, and might themselves prefer others. r²SCAN is corrected to a denser k-mesh, on which the other two ran self-consistently. All three share r²SCAN's correction for elastic images. Against five measured pairs of substitutional metals in Cu and Ag, r²SCAN's mean error is 0.03 eV (29%), and it missed our mark on their differences, so close members may be out of order. It binds six measured pairs with interstitial guests in Nb and Ta 8 to 80% too weakly, which met our mark for two interstitials, and missed it for an interstitial with a substitutional guest. Compounds haven't been checked. In three tests in Al and Cu, a larger cell moved r²SCAN's values by 0.001 to 0.08 eV (2 to 60%)."}, {"for": ["Mo, with Cu (in place of Mo)", "Ru, with Cu (in place of Ru)", "RuAl, with Cu (in place of Ru)"], "about": "Plane-wave PAW DFT in VASP 6.6.1, at 0 K and with no zero-point energy, in one periodic supercell of the ideal crystal. The learned potential PET-MAD proposed starts, and r²SCAN relaxed them. PBEsol and RPBE are single points on those structures, scaled to each one's own volume, and might themselves prefer others. All three share r²SCAN's corrections for a denser k-mesh and for elastic images. Against five measured pairs of substitutional metals in Cu and Ag, r²SCAN's mean error is 0.03 eV (29%), and it missed our mark on their differences, so close members may be out of order. It binds six measured pairs with interstitial guests in Nb and Ta 8 to 80% too weakly, which met our mark for two interstitials, and missed it for an interstitial with a substitutional guest. Compounds haven't been checked. In three tests in Al and Cu, a larger cell moved r²SCAN's values by 0.001 to 0.08 eV (2 to 60%)."}], "members": [{"member": "Al, with Cu (in place of Al)", "note": "r²SCAN's are 2.89 Å apart. Its own record lists doubts.", "r²SCAN": 0.049, "PBEsol": 0.048, "RPBE": 0.044}, {"member": "Mo, with Cu (in place of Mo)", "note": "r²SCAN's are 2.66 Å apart.", "r²SCAN": 0.235, "PBEsol": 0.213, "RPBE": 0.191}, {"member": "Ru, with Cu (in place of Ru)", "note": "r²SCAN's are 2.63 Å apart.", "r²SCAN": 0.226, "PBEsol": 0.231, "RPBE": 0.217}, {"member": "RuAl, with Cu (in place of Ru)", "note": "r²SCAN's are 3.08 Å apart.", "r²SCAN": -0.011, "PBEsol": 0.017, "RPBE": 0.019}], "agreement": {"margin": 0.02, "all methods": {"on_each_member's_sign": {"agree": 3, "disagree": 0, "too_close_to_tell": 1}, "on_each_pair's_order": {"agree": 5, "disagree": 0, "too_close_to_tell": 1}}, "PBEsol against r²SCAN": {"on_each_member's_sign": {"agree": 3, "disagree": 0, "too_close_to_tell": 1}, "on_each_pair's_order": {"agree": 5, "disagree": 0, "too_close_to_tell": 1}, "mean_difference": 0.0025, "mean_absolute_difference_as_percent_of_the_mean_size": 10.7, "mean_absolute_difference_in_changes_between_members_as_percent_of_their_mean_size": 17.0}, "RPBE against r²SCAN": {"on_each_member's_sign": {"agree": 3, "disagree": 0, "too_close_to_tell": 1}, "on_each_pair's_order": {"agree": 5, "disagree": 0, "too_close_to_tell": 1}, "mean_difference": -0.007, "mean_absolute_difference_as_percent_of_the_mean_size": 16.9, "mean_absolute_difference_in_changes_between_members_as_percent_of_their_mean_size": 24.7}}}]}